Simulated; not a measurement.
{"formula": "KCr5O8", "space_group": "C2/m", "property": "effective masses", "method": {"name": "r²SCAN+U without spin–orbit coupling or phonons, as the bare bands' conductivity masses, averaged over each edge's carriers at 300 K", "program": "The DFT code and BoltzTraP2 26.3.1"}, "notes": ["A carrier's mass is the harmonic mean over directions.", "The distance to the next band is the least at one k-point, among the states within 0.1 eV of the edge.", "The moments are held in their order, which a real crystal may have lost at 300 K. Another order, even of nearly the same energy, can halve or double a heavy mass.", "These masses can depend strongly on the U, and with the same U two codes differed by a quarter in one of our tests. Real carriers in such a crystal may hop as small polarons, which are left out.", "The remaining notes are on the crystal's structure and ground state.", "In our tests on oxides, the gap in r²SCAN with a U missed measured ones by 0.5 eV on average, and was about as often too wide as too narrow.", "r²SCAN+U can choose the wrong magnetic order, or give one to a crystal that really has none."], "caution": "Some of these results are doubtful; see the notes after them.", "values": {"electron_mass_mₑ": 4.6, "electron_masses_by_direction_mₑ": {"along c": 2.6, "along b": 4.5, "normal to the bc plane": 22}, "electron_density_of_states_mass_mₑ": 8.4, "effective_density_of_conduction_states_at_300_K_per_cm3": 6.1e+20, "distance_to_the_next_conduction_band_of_its_spin_eV": 0.0, "hole_mass_mₑ": 6.0, "hole_masses_by_direction_mₑ": {"along b": 4.6, "at 6° from the normal to the ab plane": 5.2, "at 6° from a": 11}, "hole_density_of_states_mass_mₑ": 4.3, "effective_density_of_valence_states_at_300_K_per_cm3": 2.3e+20, "distance_to_the_next_valence_band_of_its_spin_eV": 0.03}, "structure": {"cell": {"a": 14.878, "b": 2.962, "c": 7.322, "beta": 106.11}, "sites": [["K", "2a", 0, 0, 0], ["Cr", "2d", 0, 0.5, 0.5], ["Cr", "4i", 0.1585, 0, 0.4611], ["Cr", "4i", 0.2039, 0, 0.8343], ["O", "4i", 0.079, 0, 0.6354], ["O", "4i", 0.2665, 0, 0.3496], ["O", "4i", 0.3262, 0, 0.0234], ["O", "4i", 0.4147, 0, 0.6701]], "relaxed_in": "r²SCAN+U (U = 1 eV on Cr)", "starting_structure": "a calculated one from the Open Quantum Materials Database"}, "ground_state": {"method": "r²SCAN+U", "program": "dft", "energy_above_hull_meV_per_atom": 20, "magnetic_order": "antiferromagnetic"}, "notes_on_the_results": {"notes": ["The magnetic cell is twice as large as the crystal's primitive cell. That folds the bands, so the next band can be the same one, brought from another wavevector."], "on_the_method": {"known_error": "We have no test on magnets or on bands as narrow as its electrons' and holes', whose masses depend strongly on the functional and the U, and whose real carriers often hop as small polarons."}}, "run_times": {"this_property": ["r²SCAN+U single point with band energies, 6 runs (28 atoms, 196 k-points, spin-polarised): from 18 s (bands at 1 k-point) to 3.4 min (bands at 320 k-points) on 16 vCPUs, summing to 8.4 min.", "BoltzTraP2, band interpolation and Boltzmann transport (28 atoms, 24 bands, 409 irreducible k-points): 15 s on 4 vCPUs (AMD EPYC).", "Together these used 2.3 vCPU-hours."]}}